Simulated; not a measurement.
{"material": "amorphous Y₂O₃", "defect": "As in place of Y", "method": "These results are calculated by density functional theory, in the hybrid HSE06 unless a key names another functional. The film is modelled by 6 periodic cells, with no surface, which were chosen from 12 for a low energy and a wide gap. First the learned potential PET-MAD-S 1.6 quenched them from the melt at about 600 K/ps, with springs to keep hot anions from pairing. r²SCAN then aged each by keeping whichever of over 100 local disturbances lowered it, and r²SCAN+rVV10 relaxed it to zero stress. Plain r²SCAN then relaxed its atoms once more. Each site is a random Y atom of a cell. The film only relaxes about the defect, and isn't melted or annealed with it, so an impurity that was there during growth may be bonded otherwise. Our plane-wave PAW DFT code relaxed each charge at fixed volume and spin, first in r²SCAN (500 eV) from distorted starts and from the neighbouring charges' structures, and then in HSE06 (450 eV) from the best of those, at the k-point (¼, ¼, ¼), with Γ too for the band edges. Spin–orbit coupling and zero-point motion are left out. Charged cells have Kumagai and Oba's correction, and vertical levels that of Gake et al., both in our own code, with the film's dielectric constants from perturbation theory in r²SCAN, at Γ in one to three of its cells.", "known_error": "In our tests, mostly on vacancies, H and main-group guests in oxides and nitrides, a site's thermodynamic level in HSE06 moved by 0.05 eV in VASP at the same structures (root mean square), by 0.2 in a cell four times as large, and by 0.2 with 60% more starts, which moved a mean of six sites by 0.1. Most hardly moved, and a few by 1 eV or more. Those starts moved HSE06's vertical levels by 0.4 eV, and formation energies in both HSE06 and r²SCAN by 0.2, apart from two sites in Si₃N₄. Where we compared them, HSE06's gaps of such cells lay from about 1.5 eV under measured ones (SiO₂ and AlN) to about 1 over (Nb₂O₅), so whether a level near an edge is in a real film's gap isn't settled.", "check_against_measurements": "In HSE06, eleven vertical levels in amorphous oxides were 0.9 eV from measured absorption, photoemission and detrapping energies (root mean square), which misses our bar of 0.6, though an absorption also has the attraction that these leave out. The error in a change was 1.2 eV, against 2.1 for predicting none. HSE06's thermodynamic levels in two silicate glasses failed against redox potentials in melts: under 80% of pairs were in order, and changes were worse than predicting none. A melt compensates each charge and these cells don't, and the errors follow the defect's charge, by about 1 eV for each unit.", "definitions": "A level is the Fermi level at which two relaxed charges are equal in energy, whatever barrier lies between them. A vertical level keeps the atoms of its first charge, and has no attraction between electron and hole. Each method's edges are its own highest filled and lowest empty levels of the same cell with nothing added. They can be tail states, and they and the film's own traps can lie on the miscoordinated atoms that a fast quench leaves. U is the level at which a charge gains an electron less that at which it loses one. It is given only at sites where every carrier is on or beside the defect, and the spin on the As changes in both steps with no bond between anions made or broken, so its mean needn't be the difference of the mean levels. A carrier counts as spread if under about half of it lies in a sphere of 15 atoms' volume. So small a cell can't hold a shallow, hydrogen-like state. A state with no unpaired electron is spin-restricted. Each method has its own state of each charge, which is the lowest that it found, except that one with a spread carrier has to be 0.7 eV lower to count, and one with a carrier trapped elsewhere 0.5 eV. Charges that weren't tried can be lower, as the film itself can trap further carriers. A bond is any contact within 0.45 Å of the covalent radii's sum that no third atom bridges at over 80°. Formation energies have the Fermi level at the method's own valence edge, and exchange atoms with black As and hcp Y. They leave out what the glass itself gained, where undoing the defect shows a gain. If the As held all the change, its formal valence would be the charge plus 3. An atom's spin or share is that in its Voronoi cell.", "charges_tried": ["+2", "+1", "0", "−1"], "site": "4 of 6", "place_angstrom": [3.11, 4.91, 3.69], "bonds_of_the_Y_that_was_there_in_r2scan": "O at 2.09, O at 2.11, O at 2.17, O at 2.19, O at 2.72 Å", "the_host_cells_atoms_by_number_of_bonds_in_r2scan": {"O": {"3": 7, "4": 48, "5": 8}, "Y": {"5": 6, "6": 29, "7": 7}}, "structure_before_relaxing_made_from_the_r2scan_host": {"lattice_angstrom": [[11.594, -0.158, -0.03], [-0.158, 11.712, -0.091], [-0.03, -0.091, 11.628]], "positions_angstrom": {"O1": [4.39, 6.68, 3.9], "O2": [10.88, 5.79, 2.07], "O3": [1.93, 5.05, 7.48], "O4": [9.68, 0.1, 11.37], "O5": [0.72, 8.98, 9.62], "O6": [5.37, 1.79, 9.56], "O7": [0.29, 10.9, 3.52], "O8": [0.18, 8.76, 1.19], "O9": [7.73, 2.77, 11.01], "O10": [10.01, 2.57, 5.03], "O11": [1.14, 5.57, 4.32], "O12": [6.66, 1.87, 1.87], "O13": [0.48, 2.6, 2.66], "O14": [7.68, 0.02, 6.76], "O15": [8.54, 6.79, 9.41], "O16": [3.58, 3.66, 2.06], "O17": [2.38, 5.71, 10.26], "O18": [1.54, 11.53, 9.18], "O19": [6.56, 8.72, 9.88], "O20": [8.72, 8.84, 0.97], "O21": [1.76, 1.7, 5.58], "O22": [1.97, 10.77, 6.44], "O23": [4.76, 10.24, 6.23], "O24": [10.82, 11.15, 5.95], "O25": [6.28, 10.77, 0.53], "O26": [9.21, 3.2, 2.23], "O27": [9.63, 9.56, 9.36], "O28": [0.84, 0.33, 0.73], "O29": [6.23, 0.5, 4.26], "O30": [7.48, 0.05, 9.66], "O31": [5.68, 4.64, 11.5], "O32": [7.42, 6.74, 3.65], "O33": [5.56, 7.8, 0.81], "O34": [5.82, 6.02, 9.13], "O35": [4.19, 10.88, 9.27], "O36": [10.77, 8.25, 3.87], "O37": [3.43, 8.11, 9.63], "O38": [5.31, 9.52, 3.33], "O39": [3.22, 0.29, 3.03], "O40": [2.27, 8.83, 3.68], "O41": [8.28, 9.53, 3.79], "O42": [7.39, 3.72, 4.83], "O43": [11.19, 6.35, 10.61], "O44": [7.76, 6.03, 6.47], "O45": [10.81, 8.04, 6.69], "O46": [4.17, 4.03, 8.59], "O47": [10.67, 3.0, 10.52], "O48": [2.32, 2.97, 11.19], "O49": [10.62, 0.36, 8.65], "O50": [9.75, 0.49, 2.88], "O51": [7.94, 8.93, 6.53], "O52": [10.19, 5.5, 5.2], "O53": [8.29, 3.45, 8.44], "O54": [8.42, 5.64, 0.22], "O55": [2.51, 6.45, 1.53], "O56": [10.79, 5.18, 8.13], "O57": [5.07, 7.06, 6.66], "O58": [4.27, 4.22, 5.29], "O59": [1.73, 2.42, 8.47], "O60": [4.15, 0.89, 0.37], "O61": [2.11, 7.94, 6.68], "O62": [3.02, 9.3, 0.65], "O63": [4.23, 1.31, 7.05], "Y64": [3.68, 6.21, 8.37], "Y65": [5.33, 0.02, 2.38], "Y66": [9.11, 1.6, 9.6], "Y67": [3.55, 0.23, 5.35], "Y68": [3.92, 8.02, 2.21], "Y69": [0.77, 7.26, 2.89], "Y70": [1.0, 4.16, 9.49], "Y71": [9.22, 10.59, 7.34], "Y72": [4.72, 9.48, 10.86], "Y73": [3.13, 3.23, 6.86], "Y74": [3.54, 4.79, 0.21], "Y75": [6.14, 3.82, 9.36], "Y76": [6.92, 7.51, 7.88], "Y77": [3.85, 8.34, 5.41], "Y78": [7.03, 8.42, 2.4], "Y79": [6.1, 5.54, 5.08], "Y80": [0.47, 6.19, 6.41], "Y81": [2.49, 9.68, 8.36], "Y82": [11.37, 10.82, 10.29], "Y83": [10.52, 1.73, 1.11], "Y84": [9.99, 10.01, 2.58], "Y85": [6.73, 6.69, 10.93], "Y86": [9.45, 4.77, 9.9], "Y87": [1.67, 7.62, 11.09], "Y88": [0.85, 0.73, 7.45], "Y89": [3.23, 1.34, 9.87], "Y90": [10.04, 7.06, 0.66], "Y91": [11.47, 1.03, 4.34], "Y92": [8.06, 10.09, 10.83], "Y93": [10.78, 4.19, 3.5], "Y94": [8.01, 1.88, 3.8], "Y95": [0.48, 9.55, 5.36], "Y96": [1.67, 10.49, 1.93], "Y97": [2.44, 1.93, 1.51], "Y98": [6.29, 1.05, 11.37], "Y99": [8.94, 4.13, 6.38], "Y100": [6.71, 10.37, 5.14], "Y101": [7.39, 3.91, 1.21], "Y102": [10.52, 7.62, 8.84], "Y103": [9.03, 7.47, 5.1], "Y104": [5.82, 0.15, 8.03], "As105": [3.11, 4.91, 3.69]}}, "gap_in_hse06_ev": 5.15, "gap_in_r2scan_ev": 4.18, "levels": [{"charges": "+2/+1", "above_valence_edge_in_hse06_ev": 3.68, "below_conduction_edge_in_hse06_ev": 1.47, "above_valence_edge_in_r2scan_ev": 2.68}, {"charges": "+1/0", "above_valence_edge_in_hse06_ev": 1.89, "below_conduction_edge_in_hse06_ev": 3.26, "above_valence_edge_in_r2scan_ev": 0.98}, {"charges": "0/−1", "above_valence_edge_in_hse06_ev": 4.2, "below_conduction_edge_in_hse06_ev": 0.95, "above_valence_edge_in_r2scan_ev": 3.16}, {"charges": "+2/0", "above_valence_edge_in_hse06_ev": 2.79, "below_conduction_edge_in_hse06_ev": 2.36, "above_valence_edge_in_r2scan_ev": 1.83}], "vertical_levels": [{"from_charge": "+1", "to_charge": "+2", "above_valence_edge_in_hse06_ev": 1.04, "below_conduction_edge_in_hse06_ev": 4.11}, {"from_charge": "+1", "to_charge": "0", "above_valence_edge_in_hse06_ev": 4.19, "below_conduction_edge_in_hse06_ev": 0.96}, {"from_charge": "−1", "to_charge": "0", "above_valence_edge_in_hse06_ev": 1.43, "below_conduction_edge_in_hse06_ev": 3.72}], "u_by_charge_in_hse06_ev": {"+1": -1.79, "0": 2.31}, "states_in_hse06": [{"charge": "+2", "unpaired_electrons": 0, "lowest_of_the_charges_tried_at_fermi_levels": "below 2.79 eV", "formation_energy_in_r2scan_ev": 1.42, "correction_included_in_hse06_ev": 0.23, "bonds_of_the_added_As": "O at 1.65, O at 1.68, O at 1.70, O at 1.71 Å", "unpaired_electrons_tried_in_either_method": [0], "starts": {"HSE06": 2, "r²SCAN": 8}, "largest_force_ev_per_angstrom": 0.036, "relaxed_positions_of_atoms_that_moved_over_0.15_angstrom": {"O1": [4.11, 6.32, 3.73], "O3": [2.09, 4.95, 7.48], "O6": [5.14, 2.06, 9.4], "O9": [7.64, 2.96, 10.85], "O11": [1.55, 5.42, 4.19], "O12": [6.61, 2.0, 1.78], "O16": [3.08, 4.07, 2.3], "O17": [2.49, 5.68, 10.14], "O25": [6.18, 10.98, 0.38], "O29": [6.48, 0.26, 4.0], "O30": [7.41, 0.19, 9.62], "O31": [5.6, 4.91, 11.93], "O32": [7.42, 6.48, 3.77], "O33": [5.61, 7.97, 0.82], "O34": [5.72, 5.95, 9.22], "O38": [5.34, 9.0, 3.6], "O41": [8.3, 9.29, 3.85], "O42": [7.37, 3.56, 4.96], "O45": [10.92, 7.9, 6.7], "O46": [4.96, 4.36, 7.25], "O51": [8.04, 8.84, 6.58], "O52": [10.42, 5.41, 5.18], "O53": [8.42, 3.41, 8.34], "O55": [2.45, 6.67, 1.29], "O56": [10.95, 5.17, 8.18], "O57": [5.17, 7.12, 6.56], "O58": [3.93, 3.96, 4.79], "O59": [1.93, 2.41, 8.49], "O60": [4.14, 1.16, 0.43], "O61": [2.27, 7.8, 6.78], "O63": [4.38, 1.32, 6.7], "Y64": [3.72, 6.3, 8.2], "Y65": [5.34, 0.23, 2.21], "Y67": [3.42, 0.15, 5.27], "Y74": [3.49, 4.94, 0.25], "Y75": [6.26, 3.85, 8.84], "Y78": [7.07, 8.14, 2.52], "Y79": [6.08, 5.28, 5.3], "Y89": [3.12, 1.27, 10.04], "Y98": [6.21, 1.28, 11.19], "Y99": [9.04, 4.04, 6.31]}}, {"charge": "+1", "unpaired_electrons": 1, "carriers": "on or beside the defect", "formation_energy_in_r2scan_ev": 4.11, "correction_included_in_hse06_ev": 0.03, "bonds_of_the_added_As": "O at 1.70, O at 1.79, O at 1.80, O at 2.09 Å", "atoms_with_most_spin": [{"atom": "O11", "spin": 0.31, "from_the_added_atom_angstrom": 2.1, "bonds": "As at 2.09, Y at 2.29, Y at 2.29, Y at 2.54 Å"}, {"atom": "As105", "spin": 0.3}, {"atom": "O16", "spin": 0.19, "from_the_added_atom_angstrom": 1.8, "bonds": "As at 1.80, Y at 2.24, Y at 2.29 Å"}], "other_minima": [{"uncorrected_energy_over_this_in_hse06_ev": 0.06, "unpaired_electrons": 1}], "unpaired_electrons_tried_in_either_method": [1], "starts": {"HSE06": 2, "r²SCAN": 15}, "largest_force_ev_per_angstrom": 0.039, "relaxed_positions_of_atoms_that_moved_over_0.15_angstrom": {"O1": [4.16, 6.37, 3.74], "O6": [5.15, 2.01, 9.45], "O16": [3.56, 3.91, 2.22], "O17": [2.49, 5.67, 10.14], "O25": [6.19, 10.91, 0.42], "O29": [6.49, 0.3, 4.04], "O32": [7.36, 6.53, 3.76], "O38": [5.31, 9.12, 3.53], "O41": [8.28, 9.33, 3.83], "O42": [7.32, 3.57, 4.94], "O46": [4.9, 4.35, 7.4], "O55": [2.46, 6.61, 1.29], "O57": [5.15, 7.12, 6.54], "O58": [3.91, 4.08, 4.84], "O59": [1.93, 2.4, 8.49], "O60": [4.13, 1.07, 0.44], "O61": [2.28, 7.82, 6.8], "O63": [4.35, 1.32, 6.72], "Y64": [3.69, 6.31, 8.18], "Y65": [5.35, 0.16, 2.26], "Y67": [3.41, 0.14, 5.29], "Y75": [6.17, 3.92, 9.07], "Y78": [7.04, 8.18, 2.5], "Y79": [6.01, 5.31, 5.27], "Y89": [3.12, 1.26, 10.05], "Y98": [6.22, 1.22, 11.24]}}, {"charge": "0", "unpaired_electrons": 0, "carriers": "on or beside the defect", "lowest_of_the_charges_tried_at_fermi_levels": "above 2.79 eV and below 4.20 eV", "formation_energy_in_r2scan_ev": 5.09, "bonds_of_the_added_As": "O at 1.71, O at 1.77, O at 1.82 Å", "other_minima": [{"uncorrected_energy_over_this_in_hse06_ev": 0.41, "unpaired_electrons": 0}, {"uncorrected_energy_over_this_in_hse06_ev": 0.55, "unpaired_electrons": 0}], "unpaired_electrons_tried_in_either_method": [0, 2], "starts": {"HSE06": 3, "r²SCAN": 23}, "largest_force_ev_per_angstrom": 0.045, "relaxed_positions_of_atoms_that_moved_over_0.15_angstrom": {"O1": [3.9, 6.38, 3.9], "O6": [5.18, 1.96, 9.26], "O8": [0.3, 8.66, 1.2], "O9": [8.23, 2.55, 11.52], "O11": [1.45, 5.35, 4.27], "O12": [6.4, 2.19, 2.04], "O13": [0.16, 2.49, 2.55], "O14": [7.55, -0.04, 6.64], "O16": [5.5, 5.91, 1.29], "O17": [2.65, 5.65, 10.18], "O19": [6.58, 8.86, 9.82], "O23": [4.64, 10.24, 6.12], "O25": [6.22, 11.23, 0.33], "O26": [8.91, 3.34, 2.56], "O28": [1.17, 0.15, 0.58], "O29": [6.24, 0.25, 4.07], "O30": [7.5, 0.28, 9.57], "O31": [5.72, 3.8, 11.16], "O32": [7.45, 6.39, 3.89], "O33": [5.83, 8.43, 0.74], "O34": [5.68, 6.09, 9.35], "O35": [4.13, 11.01, 9.21], "O38": [5.36, 8.8, 3.62], "O41": [8.24, 9.25, 3.85], "O42": [7.24, 3.52, 5.36], "O44": [7.79, 5.96, 6.65], "O45": [10.93, 7.95, 6.69], "O46": [4.81, 4.48, 7.34], "O47": [10.82, 3.14, 10.35], "O48": [2.32, 3.08, 11.34], "O50": [9.46, 0.46, 2.99], "O52": [10.33, 5.44, 5.26], "O53": [8.3, 3.49, 8.63], "O55": [2.48, 6.52, 1.28], "O57": [5.17, 7.17, 6.61], "O58": [3.92, 3.98, 4.76], "O59": [1.95, 2.42, 8.48], "O60": [4.11, 1.19, 0.38], "O61": [2.28, 7.78, 6.83], "O63": [4.31, 1.36, 6.67], "Y64": [3.69, 6.36, 8.21], "Y65": [5.28, 0.34, 2.17], "Y66": [9.24, 1.68, 9.71], "Y67": [3.43, 0.15, 5.23], "Y68": [4.18, 7.71, 1.99], "Y69": [0.92, 7.18, 2.86], "Y71": [9.1, 10.71, 7.39], "Y72": [4.75, 9.63, 10.84], "Y73": [3.13, 3.19, 6.69], "Y74": [3.78, 4.84, 0.17], "Y75": [6.1, 3.94, 8.93], "Y78": [7.12, 7.99, 2.53], "Y79": [6.01, 5.33, 5.39], "Y83": [9.89, 1.8, 1.28], "Y84": [9.86, 9.97, 2.64], "Y85": [6.74, 6.88, 11.02], "Y89": [3.16, 1.24, 9.97], "Y91": [11.3, 0.99, 4.36], "Y92": [7.98, 10.26, 10.88], "Y94": [7.79, 1.92, 4.01], "Y96": [1.72, 10.33, 1.96], "Y97": [2.1, 1.83, 1.45], "Y98": [6.24, 1.52, 11.2], "Y99": [9.02, 4.12, 6.53], "Y100": [6.64, 10.2, 5.08], "Y101": [7.19, 4.17, 1.32], "Y104": [5.74, 0.25, 7.9]}}, {"charge": "−1", "unpaired_electrons": 1, "carriers": "on or beside the defect", "lowest_of_the_charges_tried_at_fermi_levels": "above 4.20 eV", "formation_energy_in_r2scan_ev": 8.25, "correction_included_in_hse06_ev": 0.13, "bonds_of_the_added_As": "O at 1.70, O at 1.75, Y at 3.00 Å", "atoms_with_most_spin": [{"atom": "As105", "spin": 0.55}, {"atom": "O58", "spin": 0.13, "from_the_added_atom_angstrom": 1.7, "bonds": "As at 1.70, Y at 2.33, Y at 2.40 Å"}], "other_minima": [{"uncorrected_energy_over_this_in_hse06_ev": 0.1, "unpaired_electrons": 1}], "unpaired_electrons_tried_in_either_method": [1], "starts": {"HSE06": 2, "r²SCAN": 35}, "largest_force_ev_per_angstrom": 0.027, "relaxed_positions_of_atoms_that_moved_over_0.15_angstrom": {"O1": [4.0, 6.71, 4.04], "O2": [11.46, 5.83, 2.42], "O3": [2.02, 4.88, 7.64], "O4": [9.87, -0.19, 11.76], "O5": [0.78, 8.8, 9.56], "O6": [5.25, 1.98, 9.53], "O7": [0.1, 10.93, 3.35], "O8": [-0.01, 9.25, 0.79], "O9": [8.23, 2.53, 11.45], "O10": [9.91, 2.54, 5.15], "O11": [1.15, 4.93, 4.81], "O13": [0.32, 2.49, 2.56], "O16": [5.29, 4.52, 2.26], "O17": [2.67, 5.56, 10.21], "O18": [1.49, 11.36, 9.13], "O21": [1.69, 1.57, 5.57], "O22": [1.9, 10.48, 6.24], "O25": [6.23, 10.88, 0.39], "O26": [9.09, 3.41, 2.48], "O28": [1.4, 0.16, 0.46], "O29": [5.9, 0.51, 4.34], "O30": [7.56, 0.22, 9.68], "O31": [5.94, 4.46, 11.19], "O32": [7.23, 6.91, 3.86], "O36": [10.13, 8.39, 3.53], "O38": [5.15, 9.44, 3.35], "O39": [3.13, 0.14, 2.98], "O40": [1.96, 8.54, 3.65], "O41": [7.87, 10.2, 3.37], "O42": [7.2, 3.67, 4.98], "O43": [11.19, 6.45, 10.91], "O45": [10.87, 7.91, 6.6], "O46": [4.76, 4.43, 7.32], "O47": [10.82, 3.03, 10.53], "O48": [2.45, 2.99, 11.36], "O50": [9.61, 0.72, 2.93], "O52": [10.13, 5.43, 5.36], "O54": [8.58, 5.76, 0.46], "O55": [2.77, 6.33, 1.28], "O56": [11.02, 5.29, 8.43], "O57": [5.11, 7.26, 6.6], "O58": [4.15, 3.91, 4.66], "O59": [1.94, 2.3, 8.52], "O60": [4.26, 1.09, 0.51], "O61": [2.27, 7.63, 6.88], "O62": [3.08, 9.14, 0.66], "O63": [4.22, 1.35, 6.89], "Y64": [3.7, 6.29, 8.19], "Y66": [9.21, 1.74, 9.59], "Y68": [4.07, 7.9, 2.18], "Y69": [1.85, 6.23, 3.32], "Y70": [1.17, 4.04, 9.56], "Y73": [3.04, 3.23, 6.6], "Y74": [3.83, 4.74, 0.21], "Y75": [6.1, 3.97, 8.94], "Y77": [3.7, 8.41, 5.4], "Y79": [5.84, 5.55, 5.16], "Y80": [0.51, 6.04, 6.59], "Y82": [11.48, 10.54, 10.51], "Y83": [10.1, 1.94, 1.17], "Y84": [9.77, 10.33, 2.27], "Y85": [6.93, 6.71, 10.92], "Y86": [9.67, 4.91, 10.21], "Y87": [1.79, 7.47, 11.05], "Y89": [3.15, 1.11, 10.09], "Y90": [10.33, 7.22, 1.22], "Y93": [10.83, 4.17, 3.69], "Y94": [7.85, 1.88, 3.91], "Y95": [0.21, 9.48, 5.05], "Y96": [1.61, 10.24, 1.93], "Y97": [2.24, 1.76, 1.55], "Y98": [6.34, 1.22, 11.35], "Y99": [8.76, 4.08, 6.4], "Y101": [7.36, 4.04, 1.33], "Y103": [9.0, 7.32, 5.17], "Y104": [5.72, 0.27, 8.0], "As105": [4.3, 3.33, 3.07]}}]}